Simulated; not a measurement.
{"formula": "Y6AuTe5", "space_group": "C2/m", "property": "electric field gradients and quadrupole couplings", "method": {"name": "r²SCAN+rVV10", "program": "dft", "known_error": "These runs use's own PAW data, which differ from the ground state's."}, "notes": ["The gradients are for atoms at rest. Vzz is the tensor's principal value of largest size. A coupling is the size of eQVzz/h, for the isotope's tabulated quadrupole moment Q (Stone, IAEA, INDC(NDS)-0833, 2021). A site's number counts its element's sites in the structure's order.", "Spin–orbit coupling is left out, which can move the gradients at and beside Au and Te. In our tests it moved some heavy elements' by next to nothing, and Bi's in Bi₂Se₃ by over half."], "caution": "Some of these results are doubtful; see the notes after them.", "values": {"sites": {"Y1": {"Vzz_1e21_V_per_m2": -4.7, "asymmetry": 0.04}, "Y2": {"Vzz_1e21_V_per_m2": -4.75, "asymmetry": 0.08}, "Au": {"Vzz_1e21_V_per_m2": 4.77, "asymmetry": 0.67, "Vzz_axis": "along b", "isotope": "197Au", "quadrupole_coupling_size_MHz": 63.1, "highest_NQR_line_MHz": 33.8}, "Te1": {"Vzz_1e21_V_per_m2": 8.74, "asymmetry": 0.09}, "Te2": {"Vzz_1e21_V_per_m2": 1.21, "asymmetry": 0.33}, "Te3": {"Vzz_1e21_V_per_m2": -4.88, "asymmetry": 0.03}}}, "structure": {"cell": {"a": 7.53, "b": 12.989, "c": 7.504, "beta": 109.32}, "sites": [["Y", "4i", 0.2275, 0, 0.7601], ["Y", "8j", 0.2305, 0.1543, 0.2313], ["Au", "2a", 0, 0, 0], ["Te", "2d", 0, 0.5, 0.5], ["Te", "4g", 0, 0.3356, 0], ["Te", "4h", 0, 0.1776, 0.5]], "relaxed_in": "r²SCAN+rVV10", "starting_structure": "a calculated one from the Alexandria database"}, "ground_state": {"method": "r²SCAN+rVV10", "program": "dft", "energy_above_hull_meV_per_atom": 0, "magnetic_order": "none"}, "notes_on_the_results": {"notes": ["At Au, a coarser mesh of k-points changes the gradient by 19%.", "By Löwdin's projections in the DFT code, Au's d orbitals hold 9.44 electrons, and dxy + dx²−y² − (dxz + dyz)/2 − dz² is 0.00, with z along the axis of Vzz. These counts move charge from anions to cations, so they compare only between sites with like neighbours, and to about 0.03 electron. A positive imbalance makes Vzz more positive, but uneven p orbitals, which aren't counted, often outweigh it.", "The gradient at Au is less sure than the known error says. Those of linear gold(I) were 11 to 38% too small, and those of square-planar gold(III) up to 1.9 mm/s off, most of all where the measured one is near zero.", "At Y1, Y2, Te1, Te2 and Te3, a coarser mesh of k-points may change the gradient by up to a quarter, or by 0.04 × 10²¹ V/m² where it is small."]}, "run_times": {"this_property": ["r²SCAN+rVV10 single point with electric field gradients (12 atoms, 576 k-points): 62 s on 16 vCPUs (Intel Xeon).", "r²SCAN+rVV10 single point with electric field gradients on a coarser k-mesh as a check (12 atoms, 294 k-points): 94 s on 4 vCPUs (Intel Xeon).", "r²SCAN+rVV10 single point (12 atoms, 294 k-points): 26 s on 16 vCPUs (AMD EPYC).", "Together these used 30 vCPU-minutes."]}}